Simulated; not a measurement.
{"formula": "CaScNi2Ga", "space_group": "Imm2", "property": "electric field gradients and quadrupole couplings", "method": {"name": "r²SCAN", "program": "our DFT code", "known_error": "In our tests on 74 crystals, 83 quadrupole couplings of various elements lay typically 10% from the measured ones, and within 25% four times in five, though small ones can be far off."}, "notes": ["The gradients are for atoms at rest. Vzz is the tensor's principal value of largest size. A coupling is the size of eQVzz/h, for the isotope's tabulated quadrupole moment Q (Stone, IAEA, INDC(NDS)-0833, 2021).", "The gradient at Ni is less sure than the known error says. In our repeats of gradients over 0.3 × 10²¹ V/m² that passed our other checks, our DFT code's and VASP's sizes differed by over a quarter at 17 of 48 sites of Ni and 12 of 44 of Ir, against 4% of all others."], "caution": "Some of these results are doubtful; see the notes after them.", "structure": {"cell": {"a": 4.01, "b": 5.209, "c": 8.299}, "sites": [["Ca", "2a", 0, 0, 0], ["Sc", "2a", 0, 0, 0.3907], ["Ni", "4d", 0, 0.2639, 0.7075], ["Ga", "2b", 0, 0.5, 0.1996]], "relaxed_in": "r²SCAN", "starting_structure": "a calculated one from the Open Quantum Materials Database"}, "values": {"sites": {"Ca": {"Vzz_1e21_V_per_m2": -2.15, "asymmetry": 0.43, "isotope": "43Ca", "quadrupole_coupling_size_MHz": 2.12, "highest_NQR_line_MHz": 0.446}, "Sc": {"Vzz_1e21_V_per_m2": 2.57, "asymmetry": 0.44, "isotope": "45Sc", "quadrupole_coupling_size_MHz": 13.7, "highest_NQR_line_MHz": 2.87}, "Ni": {"Vzz_1e21_V_per_m2": -4.2, "asymmetry": 0.91, "isotope": "61Ni", "quadrupole_coupling_size_MHz": 16.5, "highest_NQR_line_MHz": 9.3}, "Ga": {"Vzz_1e21_V_per_m2": 7.94, "asymmetry": 0.57, "Vzz_axis": "along c", "isotope": "69Ga", "quadrupole_coupling_size_MHz": 32.8, "highest_NQR_line_MHz": 17.3}}}, "ground_state": {"method": "r²SCAN", "program": "our DFT code", "energy_above_hull_meV_per_atom": 107, "magnetic_order": "none"}, "notes_on_the_results": {"notes": ["By Löwdin's projections, Ga's p orbital along the axis of Vzz holds 0.95 electrons, and the two across it 0.96 each on average. These counts move charge from anions to cations, so they compare only between sites with like neighbours, and to about 0.03 electron. In our tests an imbalance of under 0.2 electron followed the gradient poorly.", "At Ca, Sc and Ni, a coarser mesh of k-points may change the gradient by up to a quarter, or by 0.04 × 10²¹ V/m² where it is small.", "Where the asymmetry is near 1, Vzz's sign and axis say little."]}, "run_times": {"this_property": ["Our DFT code, r²SCAN single point with electric field gradients (5 atoms, 4,800 k-points): 26 s on 16 vCPUs (AMD EPYC).", "Our DFT code, r²SCAN single point with electric field gradients (5 atoms, 2,048 k-points): 47 s on 4 vCPUs (AMD EPYC).", "Our DFT code, r²SCAN single point (5 atoms, 960 k-points): 38 s on 4 vCPUs (AMD EPYC).", "Together these used 13 vCPU-minutes."]}}